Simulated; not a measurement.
{"formula": "Sc2Pd3Si5", "space_group": "Ibam", "property": "optical response and colour of a metal", "method": {"name": "r²SCAN", "program": "dft", "known_error": "In our tests on 21 metals, its reflectance near 633 nm missed the measured one by 4 percentage points in the median, but by 19 to 28 in copper, TiN and AuAl₂, and in an earlier test by 38 in VN."}, "notes": ["The spectrum is that of independent particles, without local fields or spin–orbit coupling. The free electrons' damping isn't calculated, but taken as 0.1 eV. The transitions between bands are smeared by 0.1 eV, and their lifetimes, which would smooth peaks and dips, are left out.", "A reflectance is a flat surface's at normal incidence, and the colour is that of its mirror reflection in daylight. They and ε are means over polarisations. The film is free-standing and has that mean ε, and the sunlight is AM1.5G. The sphere is far smaller than the wavelength, and a value for a range is a mean over photon energy.", "The lowest plasmon is taken as the first energy at which ε₁ rises through zero with an ε₂ under 2, or under 5 if that zero is sharp. The strongest peak of energy loss can lie far higher. Over 8 eV ε₁ often grazes zero, so the plasmon can be many eV wide, and another zero could have counted. Its energy hasn't been tested against measurement."], "values": {"unscreened_plasma_energy_of_free_electrons_eV": 3.3, "least_unscreened_plasma_energy_over_polarisations_eV": 2.57, "polarisation_of_plasmon_and_onset": "along c", "lowest_plasmon_eV": 17.48, "interband_onset_eV": null, "reflectance_percent": {"450 nm": 51, "550 nm": 51, "633 nm": 54, "650 nm": 54}, "permittivity_at_633_nm": {"ε1": 1.5, "ε2": 21}, "interband_ε2": {"0.5 eV": 48, "0.75 eV": 39, "1 eV": 33, "1.25 eV": 26, "1.5 eV": 25, "2 eV": 21, "3 eV": 15, "5 eV": 8.0}, "colour_CIELAB": {"L*": 77, "a*": 1, "b*": 1, "C*": 1}, "sunlight_absorbed_by_an_opaque_piece_percent": 44, "daylight_through_a_10_nm_film_percent": 22, "width_of_hyperbolic_range_eV": 0.0, "absorption_of_a_small_sphere_in_water_um2_per_um3": {"400 to 700 nm": 14, "700 to 1350 nm": 5.1}, "mean_interband_ε2_from_800_to_2500_nm": 33}, "structure": {"cell": {"a": 9.958, "b": 11.123, "c": 5.789}, "sites": [["Sc", "8j", 0.2289, 0.3718, 0], ["Pd", "4a", 0, 0, 0.25], ["Pd", "8j", 0.117, 0.6379, 0], ["Si", "4b", 0.5, 0, 0.25], ["Si", "8g", 0, 0.2273, 0.25], ["Si", "8j", 0.1531, 0.1145, 0]], "relaxed_in": "r²SCAN", "starting_structure": "a guess, made by putting other elements into a known structure and scaling its cell"}, "ground_state": {"method": "r²SCAN", "program": "dft", "energy_above_hull_meV_per_atom": 72, "magnetic_order": "none"}, "notes_on_the_results": {"notes": ["The free electrons' plasma energy is 3.30 eV (2.6 along a, 3.5 along b and 3.7 along c). The plasmon is given for light polarised along c, where the crystal conducts best. That polarisation's ε₁ first rises through zero at 1.24 eV, but with an ε₂ of 27 that is too damped to count as a plasmon. The lowest zero that is sharp, or has little loss, is the plasmon at 17.48 eV.", "For light polarised along c, the ε₂ of the transitions between bands is already over 1 at 0.3 eV, the lowest energy that is looked at, so no onset is given. A clear window, in which it stays under 1 just above the plasmon, is looked for only where the plasmon lies under 5 eV.", "At 633 nm, depending on the polarisation, it reflects 53% along a, 55% along b and 54% along c, a contrast of 3 points by the unrounded values.", "The absorption of a small sphere of it in water has no strong, clear peak between 0.5 and 5 eV, but rises to 62 μm² per μm³ by 5 eV. The sphere's plasmon needs ε₁ near −3.5 and a small ε₂.", "From 2.70 eV to 3.58 eV, ε₁ is negative for one polarisation and positive for another, and that is the widest of several such stretches. But to count as hyperbolic it has to be larger in size than ε₂ in both, and no such range is 0.05 eV wide. Within that stretch it comes nearest at 3.08 eV, where ε is −1.7 + 16i along a, 0.34 + 14i along b and −0.65 + 15i along c."]}, "run_times": {"this_property": ["r²SCAN single point with independent-particle optics (20 atoms, 256 k-points, 128-point k-mesh for the optics, 244 bands, k·p interpolation between the k-points): 2.1 min on 16 vCPUs (Intel Xeon)."]}}